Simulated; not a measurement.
{"formula": "CoRuP4", "space_group": "P2/m", "property": "Bader charges", "method": {"name": "r²SCAN, with Bader's analysis of the density", "program": "our DFT code", "known_error": "In our tests on over 100 crystals, our DFT code's and VASP's mean charges of an element differed by 0.01 e in the median, and by about 0.3 e at most, in perchlorates, where our DFT code's match a calculation with all the electrons."}, "notes": ["A Bader charge is not an oxidation state: in a salt it's usually smaller, and in an alloy it also counts how the atoms share the space.", "Our own script averages the atoms' charges, and gives any maximum of the density on a bond between two like atoms of a non-metal or metalloid to those atoms.", "Electrons between the atoms, as in an electride, count as an atom's unless the density has a maximum there.", "The remaining notes are on the crystal's structure and ground state.", "r²SCAN puts the magnetic metals Cr, Fe and Co too low in energy beside many of their compounds, so one that has been made can seem unstable, most of all where that element is among its competing phases."], "structure": {"cell": {"a": 4.959, "b": 2.906, "c": 5.732, "beta": 89.97}, "sites": [["Co", "1a", 0, 0, 0], ["Ru", "1h", 0.5, 0.5, 0.5], ["P", "2m", 0.1604, 0, 0.6351], ["P", "2n", 0.3209, 0.5, 0.1199]], "relaxed_in": "r²SCAN", "starting_structure": "a guess, made by putting other elements into a structure that a learned potential had relaxed, and scaling its cell"}, "values": {"mean_charges_e": {"Co": 0.25, "Ru": 0.17, "P": -0.1}, "mean_basin_volumes_Å3": {"Co": 9.9, "Ru": 13.9, "P": 14.7}}, "ground_state": {"method": "r²SCAN", "program": "our DFT code", "energy_above_hull_meV_per_atom": 34, "magnetic_order": "none"}, "run_times": {"this_property": ["Our DFT code, r²SCAN single point with Bader charges (6 atoms, 1,008 k-points): 27 s on 4 vCPUs (AMD EPYC)."]}}